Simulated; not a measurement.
{"formula": "Na2MnOsO6", "space_group": "I4/m", "property": "magnetic ordering temperature, exchange couplings and magnons", "method": {"name": "r²SCAN linear response, with a classical Monte Carlo", "program": "The DFT code and UppASD 6.0.2"}, "notes": ["The spins are turned slightly, with all the electrons free to relax, and the energy is mapped on E = −Σ J e·e over pairs of unit vectors, so a positive J favours parallel spins.", "The response leaves out the U with which the crystal was relaxed.", "The Curie–Weiss temperature is much rougher than an ordering temperature, and can have the wrong sign where couplings compete.", "A coupling's neighbours are the number of such pairs that an atom of its first site has, on average.", "The values leave out spin–orbit coupling.", "The remaining notes are on the crystal's structure and ground state.", "r²SCAN+U can choose the wrong magnetic order, or give one to a crystal that really has none."], "caution": "Some of these results are doubtful; see the notes after them.", "structure": {"cell": {"a": 5.202, "c": 8.065}, "sites": [["Na", "4d", 0, 0.5, 0.25], ["Mn", "2a", 0, 0, 0], ["Os", "2b", 0, 0, 0.5], ["O", "4e", 0, 0, 0.2704], ["O", "8h", 0.1895, 0.3147, 0]], "relaxed_in": "r²SCAN+U (U = 1.7 eV on Mn)", "starting_structure": "a calculated one from the Open Quantum Materials Database"}, "values": {"curie_temperature_K": 380, "mean_field_temperature_K": 445, "curie_weiss_temperature_K": 445, "model_keeps_the_order": true, "magnon_bandwidth_meV": 112, "spin_wave_stiffness_meV_Å2": 521, "exchange_stiffness_pJ_per_m": 6.3, "mean_spins_with_what_they_induce_μB": {"Mn": 3.29}, "chief_couplings": [{"pair": "Mn–Mn", "distance_Å": 5.2, "neighbours": 4, "J_meV": 0.7}, {"pair": "Mn–Mn", "distance_Å": 5.46, "neighbours": 8, "J_meV": 5.5}, {"pair": "Mn–Mn", "distance_Å": 7.36, "neighbours": 4, "J_meV": 13.4}, {"pair": "Mn–Mn", "distance_Å": 8.07, "neighbours": 2, "J_meV": 6.8}]}, "ground_state": {"method": "r²SCAN+U", "program": "dft", "energy_above_hull_meV_per_atom": 52, "magnetic_order": "ferromagnetic"}, "notes_on_the_results": {"notes": ["An oxide or a halide without a gap is often a false metal, whose couplings can be far from the real crystal's.", "In this calculation it is a metal. The moment on Os (0.30 μB) counts as induced, and not as a spin. Induced moments are by Hirshfeld's partitioning.", "All of one atom's couplings add up to: Mn +115 meV. The model fades them out between 12 and 24 Å, and each sum is of the faded ones, though the chief couplings are given whole.", "In the model this order is stable against every small turn, so no spiral, canting or other order lies lower.", "The magnons are from linear spin-wave theory without anisotropy. Their stiffness is the geometric mean of three principal values that run from 450 to 560 meV Å². The higher magnons would be broadened by the electrons' spin flips.", "The response is on a k-mesh of 864 points, with a smearing of 0.1 eV.", "A metal's distant couplings converge slowly. In our test on 142 metals of up to 16 atoms, by the force theorem, a k-mesh 1.5 times as fine, with the couplings faded out by 36 Å, changed the mean-field temperature by a median 1%. It changed those stiffnesses and magnon speeds that we would give as values by a median 3%, and one in ten by over 14%, and it reversed the order's stability against small turns in 9 of the metals.", "The remaining notes are on the crystal's structure and ground state.", "The crystal comes out as a metal with its U, which suits insulators: a U favours moments, and an order of charges or orbitals that would open a gap can be missed."]}, "run_times": {"this_property": ["r²SCAN single point (10 atoms, 5×5×5 k-mesh, spin-polarised, light settings): 15 s on 4 vCPUs (Intel Xeon).", "r²SCAN single point with exchange couplings (10 atoms, 864 k-points, spin-polarised): 6.3 min on 4 vCPUs (Intel Xeon).", "UppASD, classical Heisenberg Monte Carlo temperature scan with the model's ground state and spin waves (1 spin and 268 couplings per cell, supercells of some thousands of spins): 4.0 min on 2 vCPUs (AMD EPYC).", "Together these used 34 vCPU-minutes."]}}